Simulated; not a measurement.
{"formula": "Tl6SeI4", "space_group": "P4/mnc", "property": "relaxed structure and ground state", "method": {"name": "vdW-DF3-opt2", "program": "VASP 6.6.1", "in_general": "The crystal is relaxed with density functional theory in VASP, a plane-wave PAW code, using vdW-DF3-opt2, a nonlocal van der Waals functional, with spin. DFT starts from a learned potential's guess (PET-MAD or PET-OMat) where that lies near the starting structure, and from the starting structure too where the guess goes far. A few collinear magnetic orders are tried wherever a moment survives, and the relaxation keeps the starting symmetry unless such an order lowers it. All this is at 0 K, for perfectly ordered crystals, without zero-point energy, spin–orbit coupling or a Hubbard U. VASP gives the energies, forces and stresses, and our own optimiser moves the atoms and the cell, with the stress corrected for the finite cutoff.", "caveats": ["Spin–orbit coupling, which is left out, may narrow this gap. In our tests on 202 insulators with thallium, pooled over methods from PBE and r²SCAN to hybrids and G₀W₀, it took 0.15 eV off the gap in the median, and up to 1.0."]}, "values": {"volume_Å3_per_atom": 36.88, "density_g_per_cm3": 7.42, "formation_energy_eV_per_atom": -0.569, "band_gap_eV": 1.35, "least_direct_gap_eV": 1.35, "magnetic_order": "none"}, "structure": {"cell": {"a": 9.147, "c": 9.697}, "sites": [["Tl", "4e", 0, 0, 0.3071], ["Tl", "8h", 0.1116, 0.3179, 0], ["Se", "2a", 0, 0, 0], ["I", "8g", 0.1625, 0.6625, 0.25]], "relaxed_in": "vdW-DF3-opt2", "starting_structure": "a measured one from the Crystallography Open Database", "before_relaxation": {"space_group": "P4/mnc", "cell": {"a": 9.178, "c": 9.675}, "sites": [["Tl", "4e", 0, 0, 0.3054], ["Tl", "8h", 0.1095, 0.317, 0], ["Se", "2a", 0, 0, 0], ["I", "8g", 0.163, 0.663, 0.25]]}}, "measured": ["Measured at an unlisted temperature: a = 9.178 Å and c = 9.675 Å (Johnsen et al., Journal of the American Chemical Society, 2011; COD 4106340). The relaxed volume is 0.5% smaller. In the measured cell, the relaxed fractional coordinates put every atom within 0.03 Å of its measured place."], "notes_on_the_results": {"notes": ["Relaxed Tl₆SeI₄: space group P4/mnc, 22 atoms in the primitive cell, 36.88 Å³ per atom, 7.42 g/cm³", "Neighbours: Tl1 has 1 Se at 2.98 Å, 4 I at 3.47 Å and 1 Tl at 3.74 Å. Tl2 has 1 Se at 3.08 Å, 6 I (4 at 3.49 and 2 at 4.00 Å) and 1 Tl at 3.91 Å. Se has 6 Tl (2 at 2.98 and 4 at 3.08 Å). I has 8 Tl (2 at 3.47, 4 at 3.49 and 2 at 4.00 Å).", "Formation energy: −0.569 eV per atom, from hcp Tl (space group P6_3/mmc), trigonal Se (space group P3_121) and solid I₂ (space group Cmce).", "Magnetism: no moments survive from a start with parallel spins.", "Band gap (vdW-DF3-opt2): 1.35 eV, direct, at Γ. Spin–orbit coupling, which is left out, may narrow this gap. In our tests on 202 insulators with thallium, pooled over methods from PBE and r²SCAN to hybrids and G₀W₀, it took 0.15 eV off the gap in the median, and up to 1.0."]}, "run_times": {"this_calculation": ["VASP, vdW-DF3-opt2 single point (22 atoms, 8 k-points, spin-polarised, light settings): 2.1 min on 32 vCPUs (AMD EPYC).", "The learned potential PET-OMat, finite-difference Hessian to precondition DFT's relaxation, 2 runs (22 atoms): 10 to 13 s each on 4 vCPUs (AMD EPYC).", "VASP, vdW-DF3-opt2 relaxation, 2 runs (22 atoms): 5.4 min (36 k-points, 3 steps) and 5.9 min (8 k-points, 5 steps) on 32 vCPUs (AMD EPYC).", "VASP, vdW-DF3-opt2 single point with band energies (22 atoms, 3×3×3 k-mesh, bands at 57 k-points): 6.0 min on 32 vCPUs (AMD EPYC).", "Together these used 10 vCPU-hours."]}}